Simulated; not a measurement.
{"formula": "TiNiRhGa", "space_group": "I-4m2", "property": "orbital make-up of the electronic states", "method": {"name": "r²SCAN, with Löwdin's projections of the states", "program": "our DFT code", "known_error": "In our tests on 61 crystals, our DFT code and VASP agreed within 0.05 eV on a centre and 1 point on a share nine times in ten, but another choice of orbitals often changes a share by 10 to 60% of itself, and typically moves a centre by 0.1 eV, or by 0.3 for an early metal's d and 0.7 for a metal's p."}, "notes": ["Our DFT code projects the states on free atoms' orbitals, made orthogonal by Löwdin's method, and our own script averages over energy, so counts and shares are approximate.", "A shell's centre is the mean energy of the middle 80% of its filled states, over all its element's atoms, and its marks are the means around their 10% and 90% points. Its count includes its share of the bonds, so a formally empty shell has one too.", "Energies are from the Fermi level, and states are counted down to −12 eV, or −17 for Ti 3d, Ga 4s and Ga 4p. A shell may have gaps between its marks, so its centre is a mean and needn't be a level. Weight in a distant band can pull a mark far out, and the centre too.", "Densities of states are of both spins, and are converged to about 5%, except beside narrow peaks and in dips. Those at the Fermi level are averaged over about 0.1 eV, so beside a steep edge they take in its tail.", "The rest of the states lies in shells that aren't named, such as most elements' outer s, or in no orbital, as between the atoms. Most metals' empty p shells aren't projected on, so their neighbours' counts and shares take in part of that weight."], "structure": {"cell": {"a": 3.884, "c": 7.041}, "sites": [["Ti", "2a", 0, 0, 0], ["Ni", "2c", 0, 0.5, 0.25], ["Rh", "2d", 0, 0.5, 0.75], ["Ga", "2b", 0, 0, 0.5]], "relaxed_in": "r²SCAN", "starting_structure": "a calculated one from the Alexandria database"}, "values": {"filled_shells": {"Ti 3d": {"electrons_per_atom": 2.8, "centre_eV": -2.65, "lower_mark_eV": -5.4, "upper_mark_eV": -0.6}, "Ni 3d": {"electrons_per_atom": 8.8, "centre_eV": -2.38, "lower_mark_eV": -3.9, "upper_mark_eV": -1.4}, "Rh 4d": {"electrons_per_atom": 8.3, "centre_eV": -3.36, "lower_mark_eV": -5.1, "upper_mark_eV": -1.6}, "Ga 4s": {"electrons_per_atom": 1.2, "centre_eV": -7.73, "lower_mark_eV": -9.2, "upper_mark_eV": -2.8}, "Ga 4p": {"electrons_per_atom": 2.6, "centre_eV": -3.82, "lower_mark_eV": -6.1, "upper_mark_eV": -1.0}}, "states_at_the_fermi_level_per_eV_per_atom": 0.21, "mean_states_per_eV_per_atom_in_ranges_from_the_fermi_level": {"−1.5 to 0 eV": 0.48, "−0.3 to 0 eV": 0.32, "0 to 0.3 eV": 0.52, "0 to 1.5 eV": 0.85}, "shares_at_the_fermi_level_percent": {"Ti 3d": 35, "Ni 3d": 27, "Ga 4p": 16, "Rh 4d": 15, "the rest": 7}, "states_at_the_fermi_level_per_eV_per_atom_of_its_element": {"Ti 3d": 0.29, "Ni 3d": 0.23, "Rh 4d": 0.13, "Ga 4s": 0.003, "Ga 4p": 0.13}}, "ground_state": {"method": "r²SCAN", "program": "our DFT code", "energy_above_hull_meV_per_atom": 33, "magnetic_order": "none"}, "notes_on_the_results": {"notes": ["Within 1.5 eV of the Fermi level the density of states, per eV and atom and averaged over about 0.1 eV, is highest (1.75) at +0.35 eV. It stays above half of that from +0.23 to +0.47 eV. Within 1.5 eV of the Fermi level it is lowest (0.18) at +0.05 eV."]}, "run_times": {"this_property": ["Our DFT code, r²SCAN single point with density of states (4 atoms, 10×10×10 k-mesh, 19×19×19 k-mesh for the density of states): 33 s on 4 vCPUs (AMD EPYC)."]}}